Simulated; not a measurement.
{"formula": "ScTi2", "space_group": "Cmcm", "property": "electric field gradients and quadrupole couplings", "method": {"name": "r²SCAN", "program": "dft", "known_error": "In our tests on 74 crystals, none a known magnet or with a U, 83 quadrupole couplings lay typically 10% from the measured ones, but small ones can be far off, and in four salts with nearly degenerate d orbitals Fe's Mössbauer splittings were mostly 1.6 to 3 times too large."}, "notes": ["The gradients are for atoms at rest. Vzz is the tensor's principal value of largest size. A coupling is the size of eQVzz/h, for the isotope's tabulated quadrupole moment Q (Stone, IAEA, INDC(NDS)-0833, 2021).", "The gradients are those of the magnetic state, whose order, uneven filling of the orbitals or slight distortion can give a site a gradient or an asymmetry that the structure's symmetry forbids. Where it makes a site's atoms differ, the largest is given. An NQR line leaves out the hyperfine field of that order, which would split it."], "caution": "Some of these results are doubtful; see the notes after them.", "values": {"sites": {"Sc": {"Vzz_1e21_V_per_m2": -3.0, "asymmetry": 0.37, "Vzz_axis": "along a (towards a neighbouring Ti)", "isotope": "45Sc", "quadrupole_coupling_size_MHz": 15.9, "highest_NQR_line_MHz": 3.37}, "Ti": {"Vzz_1e21_V_per_m2": -0.8, "asymmetry": 0.54, "isotope": "49Ti", "quadrupole_coupling_size_MHz": 4.79, "highest_NQR_line_MHz": 0.996}}}, "structure": {"cell": {"a": 9.68, "b": 5.122, "c": 4.778}, "sites": [["Sc", "4c", 0, 0.1948, 0.25], ["Ti", "8g", 0.1823, 0.6677, 0.25]], "relaxed_in": "r²SCAN", "starting_structure": "a calculated one from the Open Quantum Materials Database"}, "ground_state": {"method": "r²SCAN", "program": "dft", "energy_above_hull_meV_per_atom": 58, "magnetic_order": "antiferromagnetic"}, "notes_on_the_results": {"notes": ["At Ti, a coarser mesh of k-points may change the gradient by up to a quarter, or by 0.04 × 10²¹ V/m² where it is small.", "The remaining notes are on the crystal's structure and ground state.", "Only some starts reach its moments, and DFT often gives such a metal moments that the real one lacks, so this one's may not be real."]}, "run_times": {"this_property": ["r²SCAN single point with electric field gradients, 2 runs (6 atoms, spin-polarised): 83 s (1,760 k-points) and 2.9 min (3,456 k-points) on 16 vCPUs (AMD EPYC)."]}}